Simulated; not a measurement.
{"formula": "CsGdCdTe3", "space_group": "Cmcm", "property": "magnetic ordering temperature, exchange couplings and magnons", "method": {"name": "r²SCAN+rVV10 fit to collinear orders' energies, with a classical Monte Carlo", "program": "The DFT code and UppASD 6.0.2", "known_error": "Our tests had too few crystals with such spins to give its error."}, "notes": ["The couplings are from the energies of collinear orders, with the relaxed crystal held. 12 runs were made, in cells of up to 24 atoms. The k-meshes have 12 to 24 points.", "The Curie–Weiss temperature is much rougher than an ordering temperature, and can have the wrong sign where couplings compete.", "A coupling's neighbours are the number of such pairs that an atom of its first site has, on average.", "With the same couplings, quantum spins S would have mean-field and Curie–Weiss temperatures (S + 1)/S times as large as these classical ones.", "The model leaves out the spins' dipolar energy, which matters where they order at a few kelvin.", "The values leave out spin–orbit coupling.", "The remaining notes are on the crystal's structure and ground state.", "The gap in r²SCAN+rVV10 is typically 20 to 30% too narrow, by our tests.", "With spin–orbit coupling a gap in r²SCAN+rVV10 is usually too narrow, so it needn't be nearer the real one than the gap without.", "r²SCAN+rVV10 can choose the wrong magnetic order, or give one to a crystal that really has none."], "caution": "Some of these results are doubtful; see the notes after them.", "structure": {"cell": {"a": 4.526, "b": 16.703, "c": 11.843}, "sites": [["Cs", "4c", 0, 0.2519, 0.25], ["Gd", "4a", 0, 0, 0], ["Cd", "4c", 0, 0.5407, 0.25], ["Te", "4c", 0, 0.9356, 0.25], ["Te", "8f", 0, 0.3743, 0.5471]], "relaxed_in": "r²SCAN+rVV10", "starting_structure": "a measured one from the Crystallography Open Database"}, "values": {"neel_temperature_K": 3.0, "mean_field_temperature_K": 7.4, "curie_weiss_temperature_K": -7.4, "model_keeps_the_order": true, "magnon_bandwidth_meV": 0.54, "fastest_magnon_speed_km_per_s": 0.37, "mean_spins_with_what_they_induce_μB": {"Gd": 7.0}, "chief_couplings": [{"pair": "Gd–Gd", "distance_Å": 4.53, "neighbours": 2, "spins": "opposed", "J_meV": -0.41}, {"pair": "Gd–Gd", "distance_Å": 5.92, "neighbours": 2, "spins": "opposed", "J_meV": -0.54}]}, "ground_state": {"method": "r²SCAN+rVV10", "program": "dft", "energy_above_hull_meV_per_atom": 0, "magnetic_order": "antiferromagnetic"}, "notes_on_the_results": {"notes": ["They are fitted to E = −Σ J e·e over pairs of unit vectors, so a positive J favours parallel spins. There are 4 couplings, out to 8.7 Å, which take in those of longer bonds. Of the couplings, 2 are too small to tell from none, and taken as none. The fit misses the energies by 0.11 meV per spin, where those energies span 2.0 meV per spin. So large a misfit could hide weak couplings that matter, so the results are rough.", "All of one atom's couplings add up to: Gd +1.90 meV. In such a sum each counts as positive where it favours this order. In the model, parallel spins lie 1.9 meV per spin above this order, with the structure held.", "In the model this order is stable against every small turn, so no spiral, canting or other order lies lower.", "In one direction its order has next to no stiffness, since its layers or chains are hardly coupled or since couplings cancel, and a lone layer or chain of such spins never quite orders. So the Monte Carlo's figure is only an estimate: the temperature at which the order spreads across the finite sample that was simulated, or across one of its layers. Whether and where the real crystal orders would depend on its anisotropy and on quantum fluctuations, which are left out.", "The magnons are from linear spin-wave theory without anisotropy. The long waves' speed in the slowest direction couldn't be settled.", "The remaining notes are on the crystal's structure and ground state.", "The ground state's band edges weren't searched for again with spin–orbit coupling, so its gap with that may be too wide."]}, "run_times": {"this_property": ["r²SCAN+rVV10 single point, 10 runs (24 atoms, spin-polarised): from 14 s to 25 s (both of those: 12 k-points) on 16 vCPUs (AMD EPYC), summing to 3.2 min.", "r²SCAN+rVV10 single point, 2 runs (12 atoms, 24 k-points, spin-polarised): 29 s each on 4 vCPUs (AMD EPYC).", "UppASD, classical Heisenberg Monte Carlo temperature scan with the model's ground state and spin waves (4 spins and 8 couplings per cell, supercells of some thousands of spins): 44 s on 16 vCPUs (AMD EPYC).", "Together these used 67 vCPU-minutes."]}}